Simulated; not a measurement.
{"subject": "A step of wet etching: the B–O bond of [B(OH)₃–OSiH₃]⁻, attacked in water by HF, with 3 further water molecules", "context": "The cluster is a free molecule that stands for one site of borosilicate glass, with no lattice to hold it. The etchant is met in dilute HF. Clusters and etchants are crossed systematically, so this needn't be a workable etch, and one step's rate isn't a film's etch rate.", "cluster_smiles": "O[B-:1](O)(O)[O:2][SiH3]", "etchant_smiles": "[FH:3]", "numbered_atoms": "1 is the centre, 2 leaves it, and 3 or an atom like it attacks. Protons on N, O, S and halogens are free to move, so the names are of the starting forms.", "total_charge": -1, "method": {"search": "A learned potential (OrbMol-v2), with a correction for the solvent that we fitted to DFT, searched at random for the complexes, intermediates and saddles, with protons passing directly or by way of the other molecules. It kept only paths on which the named etchant breaks the named bond, though a water may bind the centre too, and which leave the cluster's other bonds whole. So an attack by another of the molecules, on another bond or on a capping group may be faster. Most of that search ran on a quicker network that we taught to copy the potential, which then refined the lowest. All structures are closed shells, so no path by way of radicals, or of the solid's own electrons and holes, was searched.", "structures_and_vibrations": "B3LYP-D4 in PySCF, in a C-PCM continuum of water with SMD's radii (but at least 2 Å for metals), then converged the lowest candidates, followed each saddle downhill to both its ends by relaxations in short steps, and gave the vibrations, by differences of its forces. Its basis is def2-SVP on H to F, and def2-TZVP on heavier atoms without the main groups' f functions, with diffuse functions on N, chalcogens and halogens. Every structure, vibration and energy here is from DFT or beyond. ", "energies": "Final energies are single points by PySCF, in the def2-TZVPD basis with density fitting, in SMD's continuum of water at 25 °C, with SMD18's radii for Br and I and at least 2 Å for each metal. Elements past Kr have def2's scalar-relativistic core potentials, and there is no other relativity, no spin–orbit coupling and no counterpoise correction. The second continuum is C-PCM, with 1.2 times the van der Waals radii (1.32 Å for H, and at least 2.4 Å for metals) and no surface tensions. The values in a vacuum are on the same structures. There most ions with two or more negative charges don't bind their last electrons, which only the basis holds in. CCSD(T) is a composite estimate of its basis limit in a vacuum, with ωB97M-V's solvation energy added: Hartree–Fock in quadruple zeta, MP2's correlation extrapolated from triple and quadruple zeta (both by PySCF), and Psi4's DLPNO-CCSD(T) less its local MP2 in triple zeta, with its normal cut-offs, but for a tight one on pairs and looser ones on triples. The bases are jun-cc-pV(n+d)Z for H, B to F and Al to Cl, cc-pwCVnZ for the d block, and aug-cc-pwCVnZ less its highest diffuse shell for the heavier p block, with core potentials from Cu on. The d block's outer cores and the heavier p block's d shells are correlated, and other cores are frozen. On 14 small reactions of ours, the local approximation was 0.014 eV (0.6% of their mean size) from canonical CCSD(T) on average, and at most 0.04 eV (3%), and bound every complex a little too weakly.", "charges_and_bond_orders": "Charges, Wiberg's bond orders (both in intrinsic atomic orbitals) and frontier levels are ωB97M-V's in SMD. Atoms are numbered by their lines in that point's own structure, and angles are in degrees.", "free_energies": "A free energy adds to each method's energy the zero-point and thermal terms of a rigid rotor and harmonic oscillator, with Grimme's free-rotor entropy for soft modes, at 1 mol/L. Each state is the lowest arrangement that was found for it, with no symmetry number or entropy of conformers, so values are for one bond. Changes of conformer and of hydrogen bonds, the moves of protons away from an intermediate's centre or within the reactants' and products' complexes, and a metal's uptake of water are all taken to be fast.", "barriers_and_rates": "The barrier is the largest rise in free energy along the path, from the separate reactants, their complex, or any intermediate that is reached before that rise's top. B3LYP-D4, with estimated thermal terms, judges which minima off the path are so reached. But where such a minimum seemed deep enough to raise the barrier, and its way in lay within about 30 kJ/mol of that top, ωB97M-V at 25 °C settles it for all methods. Every method's barrier is along the path that is lowest by ωB97M-V, which needn't be its own lowest. Rates are Eyring's, with no tunnelling or recrossing. The continuum is that of pure water at 25 °C at every temperature, which is a rough stand-in for a hot or concentrated bath, and its own entropy is counted in the energy. Bringing molecules together costs a gas's entropy here, so a barrier from the separate reactants probably grows too fast with temperature, by roughly 15 kJ/mol in 100 K, and these rates give no reliable activation energy."}, "known_errors": "These calculations missed their check against measurements, in every method. On 31 measured rates of molecules in water, ωB97M-V's barriers are 13 kJ/mol (17%) off on average, which is over a hundredfold in rate. It orders 49 of 53 clearly different pairs of molecules' rates rightly, but its differences are about as far off as the measured ones are large. Against 19 etch rates of Si, Ge and their compounds, each taken as one site's barrier, it's 27 kJ/mol (30%) off, and orders only 16 of 21 clear pairs rightly, so it doesn't predict selectivities. Its 22 activation energies are 30 kJ/mol (51%) too low on average. No molecule tested an oxidation, fluoride's attack on Si, or any bond of Si or Ge but Si–O, and nothing tested HfO₂, ZrO₂, a low-k film or any III–V compound but AlN. For four reactions of fluoroborates, ωB97M-V's barriers are 16 kJ/mol (17%) off on average. In our own tests, three new searches in place of the one, with an earlier and less thorough way of following them up, moved 102 barriers by 4 kJ/mol (6%) on average, 13 of them by over 10, and by at most 26. Converging and vibrating the structures again in a triple-zeta basis on every atom moved 21 smaller cases' barriers by 1.2 kJ/mol (1.4%) on average, and by at most 4. The forces leave out the grid's response. Adding it, on a finer grid, moved 34 structures' free energies by 0.3 kJ/mol on average (0.4% of a typical barrier), and by at most 3.", "separate_reactants": {"about": "The zero of every level is the cluster alone at 1 mol/L, and the etchant together with its waters at 1 mol/L, each in the continuum.", "cluster": {"centre": "B2", "centre's_charge": 0.88, "centre's_neighbours": [{"atoms": "B2–O5", "group": "O(Si), which leaves", "length_ang": 1.493, "bond_order": 0.72, "charge": -0.94, "hydrogen_bonds_accepted": 0}, {"atoms": "B2–O1", "group": "OH", "length_ang": 1.477, "bond_order": 0.78, "charge": -0.85, "hydrogen_bonds_accepted": 0, "angle_from_the_leaving_atom": 109}, {"atoms": "B2–O3", "group": "OH", "length_ang": 1.475, "bond_order": 0.77, "charge": -0.84, "hydrogen_bonds_accepted": 0, "angle_from_the_leaving_atom": 107}, {"atoms": "B2–O4", "group": "OH", "length_ang": 1.473, "bond_order": 0.78, "charge": -0.85, "hydrogen_bonds_accepted": 0, "angle_from_the_leaving_atom": 112}], "highest_filled_eV": -9.996, "lowest_empty_eV": 0.833}, "etchant_with_its_waters": {"molecules": "HF + 3 H₂O", "highest_filled_eV": -11.694}}, "mechanism": "dissociative: the bond breaks before the new group binds", "lowest_path_found": [{"point": "the reactants' complex", "molecules": "BSiH₇O₄ + F⁻ + 3 H₂O", "free_energy_at_25_C_kJ_per_mol": {"ωB97M-V": 2.1, "PBE0-D3(BJ)": -0.8, "r²SCAN-D4": -4.0, "LC-ωPBE-D3(BJ)": 2.7, "CCSD(T)": 5.1, "ωB97M-V in C-PCM": -4.2}, "energy_without_thermal_terms_by_ωB97M-V_kJ_per_mol": -56.6, "centre": "B2", "centre's_charge": 0.89, "centre's_neighbours": [{"atoms": "B2–O5", "group": "O(Si), which leaves", "length_ang": 1.465, "bond_order": 0.76, "charge": -0.9, "hydrogen_bonds_accepted": 1}, {"atoms": "B2–O1", "group": "OH", "length_ang": 1.439, "bond_order": 0.85, "charge": -0.8, "hydrogen_bonds_accepted": 0, "angle_from_the_leaving_atom": 110}, {"atoms": "B2–O3", "group": "OH₂", "length_ang": 1.58, "bond_order": 0.57, "charge": -0.65, "hydrogen_bonds_accepted": 0, "angle_from_the_leaving_atom": 107}, {"atoms": "B2–O4", "group": "OH", "length_ang": 1.442, "bond_order": 0.85, "charge": -0.81, "hydrogen_bonds_accepted": 0, "angle_from_the_leaving_atom": 113}]}, {"point": "saddle 1", "what": "Between the two ends of its descents, B2–O5 breaks.", "unstable_mode_per_cm": "195i", "that_mode_mostly_changes": ["B2–O5"], "free_energy_at_25_C_kJ_per_mol": {"ωB97M-V": 20.4, "PBE0-D3(BJ)": 18.9, "r²SCAN-D4": 14.0, "LC-ωPBE-D3(BJ)": 25.2, "CCSD(T)": 25.6, "ωB97M-V in C-PCM": 8.2}, "energy_without_thermal_terms_by_ωB97M-V_kJ_per_mol": -37.6, "centre": "B2", "centre's_charge": 0.91, "centre's_neighbours": [{"atoms": "B2–O5", "group": "OH(Si), which leaves", "length_ang": 1.857, "bond_order": 0.35, "charge": -0.84, "hydrogen_bonds_accepted": 0}, {"atoms": "B2–O1", "group": "OH", "length_ang": 1.414, "bond_order": 0.89, "charge": -0.78, "hydrogen_bonds_accepted": 0, "angle_from_the_leaving_atom": 101}, {"atoms": "B2–O3", "group": "OH", "length_ang": 1.398, "bond_order": 0.94, "charge": -0.8, "hydrogen_bonds_accepted": 0, "angle_from_the_leaving_atom": 103}, {"atoms": "B2–O4", "group": "OH", "length_ang": 1.424, "bond_order": 0.85, "charge": -0.75, "hydrogen_bonds_accepted": 1, "angle_from_the_leaving_atom": 102}]}, {"point": "intermediate 1", "what": "an intermediate with the bond broken and nothing in its place", "molecules": "BH₃O₃ + SiH₄O + F⁻ + 3 H₂O", "free_energy_at_25_C_kJ_per_mol": {"ωB97M-V": -24.1, "PBE0-D3(BJ)": -29.8, "r²SCAN-D4": -32.2, "LC-ωPBE-D3(BJ)": -20.5, "CCSD(T)": -23.1, "ωB97M-V in C-PCM": -34.6}, "energy_without_thermal_terms_by_ωB97M-V_kJ_per_mol": -79.0, "centre": "B2", "centre's_charge": 0.95, "centre's_neighbours": [{"atoms": "B2–O5", "group": "OH(Si), which leaves", "length_ang": 4.366, "bond_order": 0, "charge": -0.95, "hydrogen_bonds_accepted": 0}, {"atoms": "B2–O1", "group": "OH", "length_ang": 1.384, "bond_order": 0.97, "charge": -0.76, "hydrogen_bonds_accepted": 0, "angle_from_the_leaving_atom": 135}, {"atoms": "B2–O3", "group": "OH", "length_ang": 1.368, "bond_order": 1.01, "charge": -0.79, "hydrogen_bonds_accepted": 0, "angle_from_the_leaving_atom": 56}, {"atoms": "B2–O4", "group": "OH", "length_ang": 1.366, "bond_order": 1.02, "charge": -0.78, "hydrogen_bonds_accepted": 0, "angle_from_the_leaving_atom": 86}]}, {"point": "saddle 2", "what": "Between the two ends of its descents, B2–F7 forms.", "unstable_mode_per_cm": "232i", "that_mode_mostly_changes": ["B2–F7"], "free_energy_at_25_C_kJ_per_mol": {"ωB97M-V": 8.7, "PBE0-D3(BJ)": 10.7, "r²SCAN-D4": 4.5, "LC-ωPBE-D3(BJ)": 16.2, "CCSD(T)": 12.9, "ωB97M-V in C-PCM": 3.3}, "energy_without_thermal_terms_by_ωB97M-V_kJ_per_mol": -45.4, "centre": "B2", "centre's_charge": 0.92, "centre's_neighbours": [{"atoms": "B2–O5", "group": "OH(Si), which leaves", "length_ang": 3.582, "bond_order": 0, "charge": -0.92, "hydrogen_bonds_accepted": 1}, {"atoms": "B2–O1", "group": "OH", "length_ang": 1.4, "bond_order": 0.92, "charge": -0.81, "hydrogen_bonds_accepted": 0, "angle_from_the_leaving_atom": 72}, {"atoms": "B2–O3", "group": "OH", "length_ang": 1.411, "bond_order": 0.9, "charge": -0.79, "hydrogen_bonds_accepted": 0, "angle_from_the_leaving_atom": 141}, {"atoms": "B2–O4", "group": "OH", "length_ang": 1.401, "bond_order": 0.92, "charge": -0.81, "hydrogen_bonds_accepted": 0, "angle_from_the_leaving_atom": 87}, {"atoms": "B2–F7", "group": "F", "length_ang": 1.894, "bond_order": 0.3, "charge": -0.6, "hydrogen_bonds_accepted": 2, "angle_from_the_leaving_atom": 42}]}, {"point": "the products' complex", "molecules": "BH₃O₃F⁻ + SiH₄O + 3 H₂O", "free_energy_at_25_C_kJ_per_mol": {"ωB97M-V": -10.4, "PBE0-D3(BJ)": -11.5, "r²SCAN-D4": -13.8, "LC-ωPBE-D3(BJ)": -5.2, "CCSD(T)": -10.7, "ωB97M-V in C-PCM": -20.7}, "energy_without_thermal_terms_by_ωB97M-V_kJ_per_mol": -69.0, "centre": "B2", "centre's_charge": 0.95, "centre's_neighbours": [{"atoms": "B2–O5", "group": "OH(Si), which leaves", "length_ang": 3.681, "bond_order": 0, "charge": -0.9, "hydrogen_bonds_accepted": 2}, {"atoms": "B2–O1", "group": "OH", "length_ang": 1.47, "bond_order": 0.76, "charge": -0.77, "hydrogen_bonds_accepted": 1}, {"atoms": "B2–O3", "group": "OH", "length_ang": 1.454, "bond_order": 0.83, "charge": -0.82, "hydrogen_bonds_accepted": 0}, {"atoms": "B2–O4", "group": "OH", "length_ang": 1.46, "bond_order": 0.79, "charge": -0.79, "hydrogen_bonds_accepted": 1}, {"atoms": "B2–F7", "group": "F", "length_ang": 1.471, "bond_order": 0.64, "charge": -0.53, "hydrogen_bonds_accepted": 1}]}], "barrier": {"at_25_C_kJ_per_mol": {"ωB97M-V": 32.8, "PBE0-D3(BJ)": 40.5, "r²SCAN-D4": 36.7, "LC-ωPBE-D3(BJ)": 36.7, "CCSD(T)": 36.0, "ωB97M-V in C-PCM": 37.9}, "range_over_the_methods_kJ_per_mol": 7.7, "that_range_as_percent_of_ωB97M-V's_barrier": 23, "by_ωB97M-V_it_runs": "from intermediate 1 to saddle 2", "its_parts_by_ωB97M-V_kJ_per_mol": {"energy_in_a_vacuum": 69.0, "the_continuum": -35.4, "zero_point_energy": -4.1, "thermal_enthalpy": -0.9, "minus_T_times_entropy": 4.2}, "the_same_rise_by_the_structures'_B3LYP-D4_kJ_per_mol": 38.8}, "rates": [{"celsius": 25, "barrier_by_ωB97M-V_kJ_per_mol": 32.8, "log10_of_the_rate_per_second_with_1_mol_per_L_of_etchant": {"ωB97M-V": 7.0, "PBE0-D3(BJ)": 5.7, "r²SCAN-D4": 6.4, "LC-ωPBE-D3(BJ)": 6.4, "CCSD(T)": 6.5, "ωB97M-V in C-PCM": 6.2}}, {"celsius": 80, "barrier_by_ωB97M-V_kJ_per_mol": 33.3, "log10_of_the_rate_per_second_with_1_mol_per_L_of_etchant": {"ωB97M-V": 7.9, "PBE0-D3(BJ)": 6.8, "r²SCAN-D4": 7.4, "LC-ωPBE-D3(BJ)": 7.4, "CCSD(T)": 7.5, "ωB97M-V in C-PCM": 7.2}}], "net_reaction": {"about": "That bond's reaction with the neutral reagent, between separate molecules in the continuum with no explicit water, each at 1 mol/L but for water, which is pure. Against eight measured equilibria, ωB97M-V's net reactions are 28 kJ/mol (109%) too favourable for the four in which HF replaces a borate's OH, and 6 (47%) off on average for the rest. Against the NBS tables (Wagman et al., J. Phys. Chem. Ref. Data 11, Suppl. 2, 1982), ωB97M-V in SMD hydrates a lone HF 14 kJ/mol (43%) too weakly, and a water 4 kJ/mol (16%) too strongly, which by itself makes the side with HF too high.", "smiles": "F + O[B-](O)(O)O[SiH3] >> O[B-](O)(O)F + O[SiH3]", "free_energy_at_25_C_kJ_per_mol": {"ωB97M-V": -49.6, "PBE0-D3(BJ)": -49.7, "r²SCAN-D4": -50.4, "LC-ωPBE-D3(BJ)": -50.3, "CCSD(T)": -47.5, "ωB97M-V in C-PCM": -48.6}, "energy_without_thermal_terms_by_ωB97M-V_kJ_per_mol": -43.1}, "other_saddles_or_held_points": {"about": "These are the structures' own B3LYP-D4 energies, with no thermal terms, above the reactants' complex. None is on the paths above.", "list": [{"between": ["intermediate 1", "an intermediate with the bond broken and nothing in its place"], "is_a_saddle": true, "energy_kJ_per_mol": 19.4, "changing_bonds_ang": ["O–H 1.27", "O–H 1.19", "O–H 1.22", "F–H 1.09"]}, {"between": ["the products' complex", "an intermediate with the bond broken and nothing in its place"], "is_a_saddle": true, "energy_kJ_per_mol": 22.1, "changing_bonds_ang": ["B–F 1.98", "O–H 1.06", "F–H 1.37"]}, {"between": ["the reactants' complex", "an intermediate with the bond broken and nothing in its place"], "is_a_saddle": true, "energy_kJ_per_mol": 45.5, "changing_bonds_ang": ["B–O 2.09", "F–H 1.07", "O–H 1.30"]}]}, "starts_in_the_search": 9267, "series": ["B⁻–OSiH₃, with OH or F on the centre, in which what changes is the number of F groups on the centre", "[B(OH)₃–OSiH₃]⁻ with each etchant"], "structures_ang": {"the separate cluster": ["O 1.866 -0.916 0.755", "B 0.520 -0.709 0.184", "O 0.493 -0.813 -1.287", "O -0.373 -1.738 0.744", "O 0.063 0.669 0.531", "Si -1.081 1.557 -0.217", "H 2.458 -0.204 0.475", "H 0.748 -1.704 -1.563", "H -0.319 -1.740 1.709", "H -2.317 0.776 -0.502", "H -0.611 2.137 -1.506", "H -1.446 2.687 0.677"], "the reactants' complex": ["O 1.488 1.582 -1.646", "B 0.349 1.439 -0.780", "O -0.498 0.220 -1.321", "O -0.526 2.585 -0.807", "O 0.784 1.091 0.575", "Si 2.260 0.632 1.120", "F -2.539 -0.355 -0.074", "O -1.540 -2.707 0.471", "O -1.590 0.922 2.071", "O 0.602 -2.186 -1.131", "H 1.229 1.851 -2.538", "H -1.378 0.028 -0.804", "H -1.213 2.524 -0.128", "H 3.272 1.709 0.970", "H 2.110 0.317 2.561", "H 2.761 -0.579 0.417", "H -2.000 -1.842 0.282", "H -2.139 -3.394 0.142", "H 1.413 -2.176 -0.599", "H -0.691 1.037 1.697", "H -2.053 0.445 1.341", "H -0.113 -2.499 -0.516", "H 0.010 -0.645 -1.303"], "saddle 1": ["O -0.422 -2.563 -1.319", "B 0.231 -1.563 -0.562", "O 1.586 -1.348 -0.829", "O -0.157 -1.525 0.808", "O -0.570 -0.032 -1.241", "Si -2.087 -0.044 -1.919", "F 0.519 2.072 -0.728", "O 0.814 0.221 2.641", "O 2.543 0.905 0.525", "O -0.588 2.493 1.676", "H -0.049 -2.642 -2.208", "H 1.976 -0.607 -0.310", "H -1.085 -1.769 0.941", "H -3.035 -0.755 -1.029", "H -2.518 1.365 -2.086", "H -2.061 -0.712 -3.241", "H -0.097 0.886 -1.025", "H 0.963 -0.209 3.497", "H 0.442 -0.476 2.043", "H 2.119 0.715 1.388", "H 1.855 1.430 0.044", "H -0.210 2.403 0.769", "H -0.169 1.756 2.165"], "intermediate 1": ["O -1.002 0.896 3.374", "B -0.562 0.619 2.091", "O -0.378 -0.688 1.731", "O -0.345 1.709 1.296", "O -2.338 -1.199 -1.458", "Si -3.203 0.090 -0.904", "F 0.128 -1.321 -0.748", "O 3.428 0.888 -0.716", "O 0.681 1.236 -1.147", "O 2.715 -1.761 -0.548", "H -1.162 0.092 3.890", "H -0.145 -0.872 0.784", "H 0.030 1.526 0.393", "H -2.616 1.380 -1.351", "H -4.569 -0.046 -1.464", "H -3.284 0.107 0.580", "H -1.374 -1.274 -1.198", "H 3.993 0.997 -1.495", "H 3.269 -0.087 -0.648", "H 0.467 0.272 -1.129", "H 1.659 1.254 -1.047", "H 1.729 -1.662 -0.607", "H 2.879 -2.158 0.320"], "saddle 2": ["O 0.402 1.289 0.967", "B 0.776 0.182 1.738", "O 2.156 0.023 1.986", "O -0.097 -0.210 2.762", "O -1.761 -0.875 -0.559", "Si -1.808 -0.069 -2.001", "F 0.506 -1.223 0.497", "O -2.741 0.108 1.834", "O 2.095 1.772 -1.207", "O 2.112 -0.940 -1.548", "H 1.043 1.498 0.253", "H 2.328 -0.725 2.574", "H -1.037 -0.072 2.513", "H -1.430 1.359 -1.846", "H -0.888 -0.694 -2.987", "H -3.202 -0.153 -2.495", "H -2.517 -0.250 0.943", "H -0.853 -1.034 -0.141", "H -3.366 -0.529 2.210", "H 2.180 0.807 -1.415", "H 2.988 2.055 -0.959", "H 1.497 -1.105 -0.783", "H 1.617 -1.213 -2.335"], "the products' complex": ["O -0.256 -1.413 0.679", "B -1.287 -1.719 -0.323", "O -1.962 -2.987 -0.098", "O -2.174 -0.559 -0.347", "O 0.967 0.854 1.039", "Si 1.205 1.386 2.586", "F -0.645 -1.883 -1.636", "O 2.724 0.672 -1.170", "O 0.440 0.397 -2.812", "O -0.933 1.831 -0.842", "H 0.345 -2.161 0.800", "H -2.425 -2.979 0.751", "H -2.951 -0.735 -0.896", "H -0.090 1.592 3.285", "H 2.015 0.417 3.369", "H 1.928 2.674 2.487", "H 0.494 -0.031 0.894", "H 2.223 0.773 -0.334", "H 2.010 0.553 -1.836", "H -0.045 1.032 -2.235", "H 0.104 -0.467 -2.501", "H -0.217 1.742 -0.180", "H -1.467 1.012 -0.681"]}, "run_times": ["search by a learned potential (OrbMol-v2) plus a model of solvation, 3 runs (11 to 23 atoms): 84 to 1,056 s each on 16 vCPUs (AMD EPYC, Intel Xeon).", "convergence of saddles, with the descents to their ends, by B3LYP-D4 in C-PCM water, in PySCF, 5 runs (23 atoms): 340 to 566 s each on 8 vCPUs (AMD EPYC).", "relaxation of the lowest candidates by B3LYP-D4 in C-PCM water, in PySCF, 3 runs (23 atoms): 326 to 359 s each on 8 vCPUs (AMD EPYC, Intel Xeon).", "vibrations by B3LYP-D4 in C-PCM water, in PySCF, 5 runs (23 atoms): 435 to 533 s each on 16 vCPUs (AMD EPYC).", "def2-TZVPD single points in PySCF, in four functionals in SMD water, and in ωB97M-V also in C-PCM and a vacuum, 14 runs (2 to 23 atoms): 11 to 1,047 s each on 4 vCPUs (AMD EPYC, Intel Xeon).", "relaxation of the lowest candidates by B3LYP-D4 in C-PCM water, in PySCF, 5 runs (2 to 12 atoms): 12 to 126 s each on 4 vCPUs (AMD EPYC).", "vibrations by B3LYP-D4 in C-PCM water, in PySCF, 5 runs (2 to 12 atoms): 7 to 203 s each on 4 vCPUs (AMD EPYC).", "search by a learned potential (OrbMol-v2) plus a model of solvation, 3 runs (2 to 8 atoms): 11 to 34 s each on 4 vCPUs (AMD EPYC)."]}